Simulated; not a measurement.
{"formula": "Ca3Am2Sb3O14", "space_group": "C2/m", "property": "band gap", "method": {"name": "HSE06, without phonons or spin–orbit coupling", "program": "Our DFT code, with its own PAW data", "known_error": "We have no test on such magnets, and in our tests on four magnetic dioxides of actinides HSE06 missed the measured gap by 0.3 eV on average."}, "notes": ["With americium this gap may depend on the code: in our one test, of its diiodide, VASP's was 0.4 eV narrower than our DFT code's.", "HSE06 with spin–orbit coupling isn't set up here for magnets.", "Spin–orbit coupling, which is left out, splits a partly filled f shell, and may change this gap markedly.", "The remaining notes are on the crystal's structure and ground state.", "Nearly all the compounds of Am from which the hull is built are copies of like elements' compounds, so a missing competing phase is likelier than usual.", "A partly filled 5f shell has several states in r²SCAN, and a calculation can end in one that is up to 0.1 eV per atom above the lowest, with another gap and another ranking of the magnetic orders. In our tests against measurement, r²SCAN bound trivalent americium too weakly, by about 0.8 eV for each Am atom, and tetravalent by 0.4. So it can make americium divalent where it really isn't.", "r²SCAN can give a metal moments that are too large, or that the real one lacks, and can choose the wrong order."], "caution": "The crystal's structure or ground state is in some doubt; see the notes after the results.", "structure": {"cell": {"a": 12.81, "b": 7.43, "c": 7.367, "beta": 124.32}, "sites": [["Ca", "2a", 0, 0, 0], ["Ca", "2b", 0, 0.5, 0], ["Ca", "2c", 0, 0, 0.5], ["Am", "4f", 0.25, 0.25, 0.5], ["Sb", "2d", 0, 0.5, 0.5], ["Sb", "4e", 0.25, 0.25, 0], ["O", "4i", 0.1333, 0, 0.392], ["O", "4i", 0.1852, 0, 0.9097], ["O", "4i", 0.3997, 0, 0.6261], ["O", "8j", 0.112, 0.2986, 0.6839], ["O", "8j", 0.1404, 0.267, 0.1046]], "relaxed_in": "r²SCAN", "starting_structure": "a guess, made by putting other elements into another crystal's structure, with its cell estimated from like compounds, by learned potentials and a fit to DFT's volumes"}, "values": {"band_gap_eV": 0.31, "gap_type": null, "least_direct_gap_eV": null, "band_gap_with_spin_orbit_eV": null}, "ground_state": {"method": "r²SCAN", "program": "our DFT code", "energy_above_hull_meV_per_atom": 0, "band_gap_eV": 0.0, "band_gap_with_spin_orbit_eV": 0.0, "magnetic_order": "ferromagnetic", "kind_of_order_is_decided_in_this_method": false}, "notes_on_the_results": {"notes": ["By itself the majority spin has a gap of 0.31 eV, and the minority spin one of 4.36.", "The band edges were sought over the whole zone, but the least direct gap wasn't.", "HSE06's state is the lowest that our DFT code found in a search among other orbitals, spin states and valences, in the ground state's cell and magnetic order.", "It lies 0.3 meV per atom below the state that HSE06 reaches without a search, which over the whole zone has no gap, or one under 0.05 eV.", "So the result hangs on a very small difference in energy.", "Atoms of Am whose moments are alike in size in r²SCAN, at about 5.03 μB, have from 5.13 to 5.43 μB in it.", "Its electrons have less symmetry than the structure, which wasn't relaxed in that state.", "A distortion would probably widen the gap.", "The search can miss a lower state, and doesn't try orders of the charges or orbitals that need a larger cell.", "The gap is from a k-mesh of 60 points, and is 6% wider on one of 168.", "The remaining notes are on the crystal's structure and ground state.", "The ground state's moments on americium are the spins alone, without the orbital moments that spin–orbit coupling brings. The real moments on americium, and their order, may be quite different, or they may vanish.", "The magnetic order is undecided, since the lowest states are too close to rank with confidence.", "The ground state's Fermi level lies about 0.2 eV above a gap of about 0.3 eV, with 1 electron between them for every 22 atoms, and about 0.3 eV below a gap of about 0.4 eV, with 1 hole between them for every 22 atoms. r²SCAN puts the filled 5f levels of americium too high and the empty ones too low, which can close a gap, and then makes its magnetic order unreliable. Such salts are usually insulators, so the real crystal may well have a gap."]}, "run_times": {"this_property": ["Our DFT code, HSE06 single point (22 atoms, 60 k-points, spin-polarised): 6.2 min on 16 vCPUs (Intel Xeon).", "Our DFT code, HSE06 search for a lower state of the electrons (22 atoms, 60 k-points, spin-polarised): 63 min on 16 vCPUs (Intel Xeon).", "Our DFT code, HSE06 single point with a search for the band edges (22 atoms, 60 k-points, spin-polarised): 4.7 min on 16 vCPUs (Intel Xeon).", "Our DFT code, HSE06 single point with a search for the band edges, on a denser k-mesh (22 atoms, 168 k-points, spin-polarised): 20 min on 16 vCPUs (Intel Xeon).", "Our DFT code, HSE06 single point, repeated for the band edges of the state without a search (22 atoms, 60 k-points, spin-polarised): 4.8 min on 16 vCPUs (Intel Xeon).", "Our DFT code, HSE06 single point for the band edges of the state without a search (22 atoms, 60 k-points, spin-polarised): 2.4 min on 16 vCPUs (Intel Xeon).", "Together these used 27 vCPU-hours."]}}